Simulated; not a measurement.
{"formula": "Cs4Y3PaS8", "space_group": "R-3m", "property": "magnetic ground state among collinear orders", "method": {"name": "r²SCAN+rVV10", "program": "dft", "known_error": "On compounds of Ce, Yb and the actinides in our tests, it told rightly whether a magnet has a net moment or is an antiferromagnet in 29 of 41, and gave moments to 30 of 43 that have no magnetic order. Its competing phases and elements may have used any of our builds. Put on one zero, their energies agreed within 0.13 meV per atom in nine of ten, but about one magnetic run in fifty ended in another state."}, "notes": ["The moments are spins alone, and a site's is that within a sphere whose radius is about 0.4 of its atom's shortest bond.", "The values with spin–orbit coupling rest on a further run, with no atom moved and the spins started along c. All the others leave it out.", "Few compounds of Pa have been made, so a missing competing phase is likelier than usual.", "A partly filled 5f shell has several states in r²SCAN, and a calculation can end in one that is up to 0.1 eV per atom above the lowest, with another gap and another ranking of the magnetic orders.", "The moments on protactinium are the spins alone, without the orbital moment, which opposes the spin and is usually as large or larger. The real moments on protactinium, and their order, may be quite different, or they may vanish.", "r²SCAN+rVV10 can give a metal moments that are too large, or that the real one lacks, and can choose the wrong order."], "caution": "Some of these results are doubtful; see the notes after them.", "values": {"magnetic_order": "antiferromagnetic", "kind_of_order_is_decided_in_this_method": false, "net_moment_μB_per_formula_unit": 0.0, "site_moments_μB": {"Pa": [1.02, -1.02]}, "with_spin_orbit": {"sizes_of_spin_moments_μB": {"Pa": 0.92}}, "without_it_on_the_same_k_points": {"sizes_of_spin_moments_μB": {"Pa": 1.01}}, "list_of_orders": [{"order": "the ground state's order (spins opposed in none of the Pa–Pa pairs at 8.13 Å and all at 9.31 Å)", "energy_meV_per_magnetic_atom": -2.1}, {"order": "parallel spins", "energy_meV_per_magnetic_atom": 0}, {"order": "spins opposed in 2/3 of the Pa–Pa pairs at 8.13 Å and 1/3 at 9.31 Å", "energy_meV_per_magnetic_atom": 1.9}, {"order": "spins opposed in 2/3 of the Pa–Pa pairs at 8.13 Å and 2/3 at 9.31 Å", "energy_meV_per_magnetic_atom": 3.2}]}, "structure": {"cell": {"a": 8.129, "c": 24.11}, "sites": [["Cs", "3a", 0, 0, 0], ["Cs", "9e", 0.5, 0, 0], ["Y", "9d", 0.5, 0, 0.5], ["Pa", "3b", 0, 0, 0.5], ["S", "6c", 0, 0, 0.2276], ["S", "18h", 0.1664, 0.8336, 0.5615]], "relaxed_in": "r²SCAN+rVV10", "starting_structure": "a calculated one from the Alexandria database"}, "ground_state": {"method": "r²SCAN+rVV10", "program": "dft", "energy_above_hull_meV_per_atom": 19}, "notes_on_the_results": {"notes": ["By their coarse meshes of k-points, the list's energies can be several meV off.", "The magnetic order is undecided, since the lowest states are too close to rank with confidence. One of them has a net moment of 1.4 μB per formula unit, and the values are for another. Spins are parallel out to 8.13 Å, and opposed in all of the Pa–Pa pairs at 9.31 Å and in all at 12.36 Å. The spins form alternating (001) layers, 8.0 Å apart. With its spins parallel, the net moment is 1.42 μB per formula unit, which counts the spin outside the spheres too.", "This is the lowest state found from seven collinear starts. The list's distances and energies, per Pa, are from rougher runs with fewer k-points, on the structure relaxed from parallel spins. With the full k-points, and relaxed only where that promised a gain, this state lies 1.3 meV per Pa below parallel spins. Relaxing this order promised next to no gain, so its structure is the one to which the parallel start relaxed. The list leaves out the state without moments, which lies at +483.", "The ground state's Fermi level lies about 0.4 eV above a gap of about 0.3 eV, with 2 electrons between them for every 32 atoms. r²SCAN puts the filled 5f levels of protactinium too high and the empty ones too low, which can close a gap."]}}